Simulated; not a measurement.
{"formula": "La2MgRuO6", "space_group": "R-3", "property": "surface energy and band edges", "of": {"face": "(1 0 -1 1)", "termination": "half a plane of Ru, with O at 0.79 Å beneath it as cut"}, "method": {"name": "r²SCAN on a slab, with HSE06 for the band edges that are marked so", "program": "dft", "known_error": "Magnets with a gap are untested, and on ten faces of other crystals ionisation energies were on average 0.8 eV too low in r²SCAN and 0.4 eV off in HSE06, and up to 1.7 and 1.1 too low."}, "notes": ["The slab was started in the crystal's magnetic order, and no other was tried at the face.", "The band edges given are the crystal's own.", "The surface stress is rough: in our test on one face of a metal, it went from 0.8 to 1.9 N/m with the mesh and the thickness.", "The moments are sizes, for each element's outermost atoms, however deep those lie. Each is within a sphere whose radius is about 0.4 of its atom's shortest bond, so a change in that bond at the face changes the value by that alone.", "The cut leaves half of one plane on each side, and a face that ends in a whole plane can have very different values.", "The cut breaks 15.0 La–O (2.41 to 2.76 Å) and 11.3 Ru–O (1.99 Å) bonds per nm², for the two new faces together.", "The slab's atoms weren't shaken in DFT, so any distortion that orders the orbitals at the face may have been missed. In our tests with a U on six faces whose ions have a choice of orbitals, shaking lowered two surface energies, by 12 and 23%.", "The slab is bare and stoichiometric. A learned potential (PET-OMat) chose its cut and starting positions, from which r²SCAN relaxed it, with its middle held. A reconstruction may have been missed.", "The remaining notes are on the crystal's structure and ground state.", "r²SCAN can choose the wrong magnetic order, or give one to a crystal that really has none."], "caution": "Some of these results are doubtful; see the notes after them.", "structure": {"cell": {"a": 5.667, "c": 13.215}, "sites": [["La", "6c", 0, 0, 0.2521], ["Mg", "3a", 0, 0, 0], ["Ru", "3b", 0, 0, 0.5], ["O", "18f", 0.0034, 0.4265, 0.2484]], "relaxed_in": "r²SCAN", "starting_structure": "a calculated one, made by putting other elements into a structure from the Materials Project or the Crystallography Open Database and relaxing it with the learned potential PET-OMat", "slab": {"atoms": 100, "thickness_A": 23.0, "surface_cell": {"a": 5.67, "b": 9.4, "gamma": 90.0}}}, "values": {"surface_energy_J_per_m2": 1.78, "ionisation_energy_eV": 3.95, "electron_affinity_eV": 3.52, "ionisation_energy_hse06_eV": 4.44, "electron_affinity_hse06_eV": 2.54, "work_function_eV": 3.81, "gap_at_face_eV": 0.0, "tensile_surface_stress_averaged_over_directions_N_per_m": -0.5, "outer_atoms_move_out_from_slab_middle_A": {"Ru": -0.45}, "moment_within_spheres_of_topmost_atoms_μB": {"Ru": 0.63}, "their_moment_within_spheres_in_the_crystal_μB": {"Ru": 1.15}}, "ground_state": {"method": "r²SCAN", "program": "dft", "energy_above_hull_meV_per_atom": 7, "magnetic_order": "ferromagnetic"}, "notes_on_the_results": {"notes": ["Relaxing moves O atoms by up to 2.0 Å, so the values are of a face that has rearranged, and may no longer end as it was cut.", "The slab has no gap. That may be because its faces have states of their own, but also because its d or f electrons have filled other orbitals than in the crystal, so all its values are doubtful.", "HSE06 was run on a mesh that is coarse for a slab with no gap, so its band edges are less sure.", "HSE06 changes the step in potential across the face by 0.5 eV, far more than usual, so its band edges are less sure.", "Another cut of this face gives 1.71 J/m², as the mean of its two sides.", "Another cut of this face, which the learned potential puts about as low or lower, wasn't calculated to the end or failed a check.", "The remaining notes are on the crystal's structure and ground state.", "The crystal lies 7 meV per atom above another structure of this formula, one from our own calculations in space group P2_1/c.", "Without a U, the gap in r²SCAN of a compound with moments on an open d shell can be several times too narrow.", "The ground state leaves out spin–orbit coupling, which is strong on Ru, and can change or remove the moments, and with them the order and any gap."]}, "run_times": {"this_property": ["The learned potential PET-OMat, first guess at the structure, which DFT may not use (10 atoms): 8 s on 4 vCPUs (AMD EPYC).", "The learned potential PET-OMat, screening and relaxations of candidate slabs, 3 runs (at most 96 atoms): from 1.8 min (1 face) to 3.9 min (13 faces) on 16 vCPUs, summing to 7.5 min.", "r²SCAN relaxation in a fixed cell, 14 runs (spin-polarised, cell with vacuum): from 41 s (30 atoms, 16 k-points, 10 steps) to 8.0 min (50 atoms, 49 k-points, 9 steps) on 16 vCPUs, summing to 46 min.", "r²SCAN single point, 24 runs (spin-polarised): from 15 s (10 atoms, 260 k-points) to 13 min (100 atoms, 60 k-points, cell with vacuum) on 16 vCPUs (AMD EPYC), summing to 49 min.", "r²SCAN single point, 2 runs (10 atoms, spin-polarised): 28 s (200 k-points) and 39 s (288 k-points) on 4 vCPUs (AMD EPYC).", "r²SCAN single point with band energies, 4 runs (spin-polarised, cell with vacuum): from 2.7 min (50 atoms, 100 k-points, bands at 14 k-points) to 8.2 min (100 atoms, 15 k-points, bands at 22 k-points) on 16 vCPUs, summing to 22 min.", "r²SCAN single point with band energies, 2 runs (10 atoms, bands at 1 k-point, spin-polarised): 9 s (4×4×4 k-mesh) and 13 s (162 k-points) on 4 vCPUs (AMD EPYC).", "HSE06 single point with band energies (10 atoms, 4×4×4 k-mesh, bands at 2 k-points, spin-polarised): 29 s on 16 vCPUs (AMD EPYC).", "HSE06 single point, 5 runs (spin-polarised, cell with vacuum): from 3.1 min (30 atoms, 16 k-points) to 16 min (60 atoms, 12 k-points) on 16 vCPUs (AMD EPYC), summing to 35 min.", "Together these used 43 vCPU-hours.", "These runs were for 6 cuts of its faces together."]}}